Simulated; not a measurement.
{"formula": "Sc2WRu5B2", "space_group": "P4/mbm", "property": "Bader charges", "method": {"name": "r²SCAN, with Bader's analysis of the density", "program": "our DFT code", "known_error": "In our tests on over 100 crystals, our DFT code's and VASP's mean charges of an element differed by 0.01 e in the median, and by about 0.3 e at most, in perchlorates, where our DFT code's match a calculation with all the electrons."}, "notes": ["Sites are numbered by element in the order of the structure's list, and are given only where an element's atoms differ by 0.05 e or more.", "A Bader charge is not an oxidation state: in a salt it's usually smaller, and in an alloy it also counts how the atoms share the space.", "Our own script averages the atoms' charges, and gives any maximum of the density on a bond between two like atoms of a non-metal or metalloid to those atoms.", "Electrons between the atoms, as in an electride, count as an atom's unless the density has a maximum there.", "The values leave out spin–orbit coupling."], "values": {"mean_charges_e": {"Sc": 1.6, "W": 0.68, "Ru": -0.64, "B": -0.35}, "charges_of_unlike_sites_e": {"Ru1": -0.51, "Ru2": -0.67}, "mean_basin_volumes_Å3": {"Sc": 9.7, "W": 14.4, "Ru": 16.8, "B": 8.0}}, "structure": {"cell": {"a": 9.394, "c": 3.03}, "sites": [["Sc", "4g", 0.1744, 0.6744, 0], ["W", "2a", 0, 0, 0], ["Ru", "2c", 0, 0.5, 0.5], ["Ru", "8j", 0.0712, 0.2151, 0.5], ["B", "4g", 0.3794, 0.8794, 0]], "relaxed_in": "r²SCAN", "starting_structure": "a calculated one from the Alexandria database"}, "ground_state": {"method": "r²SCAN", "program": "our DFT code", "energy_above_hull_meV_per_atom": 0, "magnetic_order": "none"}, "run_times": {"this_property": ["Our DFT code, r²SCAN single point with Bader charges (20 atoms, 324 k-points): 24 s on 16 vCPUs (AMD EPYC)."]}}